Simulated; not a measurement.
{"reaction": "Mo(iBu)Cl5 → MoCl5 + iBu", "what": "Loss of iBu from pentachloro(isobutyl)molybdenum as a radical, in the gas", "ligands": {"iBu": "isobutyl"}, "about": "Each species is calculated as one uncharged molecule in vacuum, in its lowest form found, whatever its form in a real solid, liquid or vapour. Molecules are chosen to fill series, and some have never been made.", "series": ["Loss of X from MoCl5X as a radical, in the gas"], "method": {"program": "The DFT code, in Gaussian basis sets, with all electrons and scalar relativity (X2C).", "structures": "Shapes, conformers and spins were searched with the learned potential OrbMol-v2. The lowest few of each spin were then relaxed in PBE0-D3(BJ), which also gave the harmonic vibrations. That used x2c-TZVPPall on C and H, and the energies' basis on other atoms.", "energies": "Single points on those structures, each with a search for lower electronic states, in x2c-TZVPPall (quadruple zeta from K on) with added diffuse functions, and with no counterpoise correction. Open shells are unrestricted, and so is a singlet where that lowers it. Each species has the spin that is lowest in ωB97M-V, which is the main method. ωB97M(2) is a double hybrid. Its second-order term can fail badly for a partly filled d shell, above all in the first row.", "CCSD(T)": "On restricted Hartree–Fock orbitals, in x2c-TZVPPall, plus MP2's change on going to x2c-QZVPPall with added diffuse functions. Hf to Hg instead have cc-pwCVTZ-PP and cc-pwCVQZ-PP, with core potentials. The valence is correlated, with any shells just under it, and the rest is frozen. It isn't extrapolated to a complete basis.", "thermal_terms": "An ideal gas at 1 bar, of rigid rotors with PBE0-D3(BJ)'s unscaled harmonic vibrations. The entropy of modes under about 100 cm⁻¹ is damped by Grimme's formula. Only one conformer counts, so entropies and free energies of floppy molecules are rough. All the methods share these terms, and the spin–orbit shift.", "charges_and_bond_orders": "Intrinsic charges and spin populations come from the DFT code's own form of intrinsic atomic orbitals, and bond orders are Wiberg–Mayer indices in similar orbitals.", "spin_orbit_coupling": "Its shift is that of self-consistent two-component PBE0, in a triple-zeta basis with spin–orbit core potentials on heavy atoms. A light degenerate radical has its first-order lowering instead, and a free F, Cl or Br atom has its hydride's shift plus that lowering (an atom's from the DFT code's built-in PBE atom)."}, "check_against_measurements": "On 30 measured transition metals' bond enthalpies (nearly all to F, Cl or methyl, and none of them to Zr or Hf), ωB97M-V is off by a mean of 18 kJ/mol (4.8%), and passes the marks that were set beforehand. Its changes between like molecules are 23% off, and 47 of the 49 clear ones have the right sign. The other methods' mean errors are PBE0-D3(BJ) 3.7%, r²SCAN-D4 6.2%, ωB97M(2) 5.3%, CCSD(T) 3.8% on 25. CCSD(T)'s leaves out 1 case with a free Cu atom or opposed spins, withheld by a rule made after this check showed that such values can be far off.", "check_of_the_search": "Of 139 random reactions that were searched again, with 2.5 times the effort and other random starts, 0 of 263 species and 2 of 32 saddles came out over 4 kJ/mol lower. The largest fall in a barrier was 41 kJ/mol (13%). The reaction enthalpies moved by a mean of 0.1 kJ/mol (0.04%). That leaves out 1 whose repeat hadn't ended.", "doubts": ["Some of these results are doubtful; see the notes after them."], "products_less_reactants": {"enthalpy_at_298_K_kJ_per_mol": {"ωB97M-V": 54.0, "PBE0-D3(BJ)": 54.0, "r²SCAN-D4": 57.0, "ωB97M(2)": 85.6, "CCSD(T)": 84.9}, "agreement": "The 5 values agree on its sign. They span 32 kJ/mol, or 58% of ωB97M-V's.", "its_parts_kJ_per_mol": {"ωB97M-V electronic energy": 65.9, "spin–orbit shift": -1.6, "PBE0-D3(BJ) zero-point energy": -13.7, "heating to 298 K": 3.4}, "PBE0-D3(BJ)_entropy_at_298_K_J_per_mol_K": 209, "ωB97M-V_Gibbs_energy_at_1_bar_kJ_per_mol": {"298 K": -8, "500 K": -51, "700 K": -93}, "D3(BJ)_dispersion's_part_of_PBE0's_value_kJ_per_mol": 27.9}, "the_broken_bond_in_PBE0-D3(BJ)": {"ligand": "iBu", "distances_Å": {"Mo–C": 2.215}, "bond_order": 0.75, "relaxed_force_constant_N_per_m": 128, "ligand's_intrinsic_charge_e": 0.14, "ligand's_Bader_charge_e": 0.11, "electronic_energy_to_part_the_unrelaxed_fragments_kJ_per_mol": 184, "their_relaxation_afterwards_kJ_per_mol": {"the rest": -97, "the ligand": -20}}, "ceilings_on_the_rate": {"method": "A rough ceiling, as no path was searched: the equilibrium constant, times the rate at which the two products would rejoin if every collision of hard spheres 5 Å across did so, and at most kT/h. A barrier to rejoining, a change of spin or the need to line up makes the real rate lower, perhaps by powers of ten. It's the forward rate alone, in the high-pressure limit, so a small molecule at a reactor's pressure can be far slower, and a surface far faster. The rates aren't checked against measurements, and an error of 10 kJ/mol changes one 8-fold at 300 °C. The methods share their entropies, whose error can be tenfold too, and isn't in the spread.", "200 °C": {"log10_of_the_rate_per_s": {"ωB97M-V": 13.0, "PBE0-D3(BJ)": 13.0, "r²SCAN-D4": 13.0, "ωB97M(2)": 11.3, "CCSD(T)": 11.3}, "spread_across_methods_in_powers_of_ten": 1.7, "at the cap that kT/h sets": ["ωB97M-V", "PBE0-D3(BJ)", "r²SCAN-D4"]}, "300 °C": {"log10_of_the_rate_per_s": {"ωB97M-V": 13.1, "PBE0-D3(BJ)": 13.1, "r²SCAN-D4": 13.1, "ωB97M(2)": 12.9, "CCSD(T)": 12.9}, "spread_across_methods_in_powers_of_ten": 0.2, "at the cap that kT/h sets": ["ωB97M-V", "PBE0-D3(BJ)", "r²SCAN-D4"]}, "400 °C": "In every method it's at the cap that kT/h sets, 10^13.1 per s, so the energies don't limit it."}, "species": [{"species": "Mo(iBu)Cl5", "name": "pentachloro(isobutyl)molybdenum", "formula": "C4H9Cl5Mo", "spin": "singlet", "starts_relaxed": {"by the learned potential": 32, "by DFT, until clearly higher": 2}, "in_PBE0-D3(BJ)": {"bonds_to_the_centre": [{"ligand": "iBu", "count": 1, "distances_Å": {"Mo–C": 2.215}, "bond_order": 0.75, "relaxed_force_constant_N_per_m": 128, "ligand's_intrinsic_charge_e": 0.14}, {"ligand": "Cl", "count": 3, "distances_Å": {"Mo–Cl": 2.263}, "bond_order": 0.95, "relaxed_force_constant_N_per_m": 213, "ligand's_intrinsic_charge_e": -0.23}, {"ligand": "Cl", "count": 1, "distances_Å": {"Mo–Cl": 2.385}, "bond_order": 0.74, "relaxed_force_constant_N_per_m": 153, "ligand's_intrinsic_charge_e": -0.34}, {"ligand": "Cl", "count": 1, "distances_Å": {"Mo–Cl": 2.346}, "bond_order": 0.74, "relaxed_force_constant_N_per_m": 157, "ligand's_intrinsic_charge_e": -0.36}], "angles_degrees": {"C–Mo–Cl": [72, 83, 84, 124, 150], "Cl–Mo–Cl": [78, 85, 89, 93, 98, 163, 164]}, "centre's_charge_e": {"intrinsic": 1.2, "Bader": 2.09}, "dipole_moment_D": 4.96, "highest_filled_level_eV": -7.66, "orbital_gap_eV": 2.77, "zero_point_energy_kJ_per_mol": 337.6, "entropy_at_298_K_J_per_mol_K": 505, "strongest_harmonic_infrared_bands_[cm⁻¹,km/mol]": [[326, 80], [372, 55], [396, 226], [999, 66], [2459, 101]], "atoms_Å": "Mo 0.000 0.000 0.000; C 0.562 -1.605 -3.259; C -0.385 -0.688 -2.493; C -1.276 0.101 -3.446; C -1.105 -1.341 -1.374; H 1.188 -1.028 -3.941; H 1.207 -2.180 -2.600; H -0.033 -2.303 -3.850; H 0.310 0.111 -2.040; H -1.863 -0.605 -4.036; H -1.962 0.762 -2.922; H -0.673 0.699 -4.130; H -2.166 -1.146 -1.290; H -0.847 -2.369 -1.155; Cl -1.666 1.451 -0.488; Cl -1.426 -1.393 1.310; Cl 1.562 1.609 -0.690; Cl 1.606 -1.587 -0.156; Cl 0.456 0.721 2.091"}}, {"species": "MoCl5", "name": "molybdenum pentachloride", "formula": "Cl5Mo", "spin": "doublet", "⟨S²⟩_in_ωB97M-V": 0.757, "starts_relaxed": {"by the learned potential": 16, "by DFT, until clearly higher": 6}, "in_PBE0-D3(BJ)": {"bonds_to_the_centre": [{"ligand": "Cl", "count": 2, "distances_Å": {"Mo–Cl": 2.229}, "bond_order": 1.02, "relaxed_force_constant_N_per_m": 234, "ligand's_intrinsic_charge_e": -0.21}, {"ligand": "Cl", "count": 2, "distances_Å": {"Mo–Cl": 2.291}, "bond_order": 0.89, "relaxed_force_constant_N_per_m": 210, "ligand's_intrinsic_charge_e": -0.31}, {"ligand": "Cl", "count": 1, "distances_Å": {"Mo–Cl": 2.205}, "bond_order": 1.07, "relaxed_force_constant_N_per_m": 226, "ligand's_intrinsic_charge_e": -0.17}], "angles_degrees": {"Cl–Mo–Cl": [89, 93, 119, 121, 174]}, "centre's_charge_e": {"intrinsic": 1.2, "Bader": 2.09}, "centre's_intrinsic_spin_population": 0.89, "dipole_moment_D": 0.82, "highest_filled_level_eV": -7.73, "orbital_gap_eV": 2.44, "zero_point_energy_kJ_per_mol": 17.7, "entropy_at_298_K_J_per_mol_K": 401, "strongest_harmonic_infrared_bands_[cm⁻¹,km/mol]": [[151, 13], [180, 4], [396, 198], [429, 148], [452, 115]], "atoms_Å": "Mo 0.000 0.000 0.000; Cl -1.721 0.029 -1.417; Cl -1.262 -1.284 1.418; Cl 0.102 1.559 1.590; Cl 1.571 -1.539 -0.168; Cl 1.106 1.438 -1.401"}}, {"species": "iBu", "name": "isobutyl radical", "formula": "C4H9", "smiles": "[CH2]C(C)C", "spin": "doublet", "⟨S²⟩_in_ωB97M-V": 0.753}], "notes_on_the_results": {"doubts": ["ωB97M-V's reaction energy is 31 kJ/mol below CCSD(T)'s 97 (both electronic), so the main value is unsure."]}, "run_times": ["search over shapes, conformers and spins, with the learned potential OrbMol-v2, 3 runs (6 to 19 atoms): 22 to 122 s each on 4 vCPUs (AMD EPYC).", "PBE0-D3(BJ) relaxations and vibrations, in the DFT code (19 atoms): 805 s on 8 vCPUs (AMD EPYC).", "single points in four functionals, with PBE0's charges and bond orders, in the DFT code (19 atoms): 487 s on 8 vCPUs (AMD EPYC).", "PBE0-D3(BJ) relaxations and vibrations, in the DFT code, 2 runs (6 to 13 atoms): 43 to 1,957 s each on 4 vCPUs (AMD EPYC).", "single points in four functionals, with PBE0's charges and bond orders, in the DFT code, 2 runs (6 to 13 atoms): 35 to 144 s each on 4 vCPUs (AMD EPYC).", "PBE0 single points without and with spin–orbit coupling, in the DFT code (19 atoms): 53 s on 8 vCPUs (AMD EPYC).", "CCSD(T) in a triple-zeta basis, and MP2 in a quadruple-zeta one, in the DFT code (19 atoms): 37 s on one H200.", "PBE0 single points without and with spin–orbit coupling, in the DFT code, 2 runs (6 to 13 atoms): 27 to 94 s each on 4 vCPUs (AMD EPYC).", "CCSD(T) in a triple-zeta basis, and MP2 in a quadruple-zeta one, in the DFT code (6 atoms): 484 s on 16 vCPUs (AMD EPYC).", "CCSD(T) in a triple-zeta basis, and MP2 in a quadruple-zeta one, in the DFT code (13 atoms): 80 s on 8 vCPUs (AMD EPYC).", "PBE0-D3(BJ) single points of the two unrelaxed fragments, in the DFT code (6 atoms): 17 s on 8 vCPUs (AMD EPYC)."]}